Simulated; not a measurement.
{"formula": "La2Si3O9", "space_group": "P6_3/m", "property": "electric field gradients and quadrupole couplings", "method": {"name": "r²SCAN", "program": "dft", "known_error": "In our tests on 74 crystals, 83 quadrupole couplings of various elements lay typically 10% from the measured ones, and within 25% four times in five, though small ones can be far off."}, "notes": ["The gradients are for atoms at rest. Vzz is the tensor's principal value of largest size. A coupling is the size of eQVzz/h, for the isotope's tabulated quadrupole moment Q (Stone, IAEA, INDC(NDS)-0833, 2021). A site's number counts its element's sites in the structure's order.", "The remaining notes are on the crystal's structure and ground state.", "The gap in r²SCAN is typically 20 to 30% too narrow, by our tests."], "caution": "The crystal's structure or ground state is in some doubt; see the notes after the results.", "structure": {"cell": {"a": 6.786, "c": 10.161}, "sites": [["La", "4f", "1/3", "2/3", 0.0272], ["Si", "6h", 0.2738, 0.0398, 0.25], ["O", "6h", 0.0338, 0.7938, 0.25], ["O", "12i", 0.0419, 0.6362, 0.6175]], "relaxed_in": "r²SCAN", "starting_structure": "a calculated one from the Materials Project"}, "values": {"sites": {"La": {"Vzz_1e21_V_per_m2": 12.7, "asymmetry": 0.0, "Vzz_axis": "along c", "isotope": "139La", "quadrupole_coupling_size_MHz": 63.1, "highest_NQR_line_MHz": 13.5}, "Si": {"Vzz_1e21_V_per_m2": 2.91, "asymmetry": 0.58}, "O1": {"Vzz_1e21_V_per_m2": 7.9, "asymmetry": 0.39, "isotope": "17O", "quadrupole_coupling_size_MHz": 4.89, "highest_NQR_line_MHz": 1.43}, "O2": {"Vzz_1e21_V_per_m2": 4.55, "asymmetry": 0.44, "isotope": "17O", "quadrupole_coupling_size_MHz": 2.82, "highest_NQR_line_MHz": 0.816}}}, "ground_state": {"method": "r²SCAN", "program": "dft", "energy_above_hull_meV_per_atom": 43, "magnetic_order": "none"}, "notes_on_the_results": {"notes": ["The remaining notes are on the crystal's structure and ground state.", "Learned potentials relaxed some other structures of this formula and put them higher, and DFT didn't calculate them, so one may still be lower."]}, "run_times": {"this_property": ["r²SCAN single point with electric field gradients (28 atoms, 144 k-points): 7 s on 16 vCPUs (AMD EPYC)."]}}